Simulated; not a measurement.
{"formula": "C6H6IN", "space_group": "P3_2", "property": "band gap", "method": {"name": "HSE06, without phonons or spin–orbit coupling, but for the values that name the coupling", "program": "dft", "known_error": "In our tests on crystals of molecules or rare-gas atoms, HSE06's gap was 2 to 4.6 eV narrower than our G₀W₀'s and 3.8 narrower than one measured band gap, though 0.3 above one edge of absorption."}, "notes": ["HSE06's band edges were sought on its k-mesh, at points where the ground state's bands lie at or near their edges, and where its own levels pointed to a narrower gap. So a place that symmetry doesn't fix is usually taken from those bands, and is only rough.", "The change that spin–orbit coupling makes to the gap is from HSE06 made self-consistent with it.", "Coordinates of k are in the reciprocal axes of the conventional cell."], "structure": {"cell": {"a": 11.159, "c": 4.441}, "sites": [["C", "3a", 0.005, 0.3203, 0], ["C", "3a", 0.0662, 0.2492, 0.1291], ["C", "3a", 0.0747, 0.4259, 0.7917], ["C", "3a", 0.0884, 0.7976, 0.3753], ["C", "3a", 0.1239, 0.7273, 0.17], ["C", "3a", 0.2092, 0.4645, 0.7081], ["H", "3a", 0.0237, 0.4777, 0.6934], ["H", "3a", 0.0582, 0.1143, 0.4482], ["H", "3a", 0.0482, 0.6217, 0.111], ["H", "3a", 0.2199, 0.0763, 0.7862], ["H", "3a", 0.2536, 0.2406, 0.1473], ["H", "3a", 0.2627, 0.5457, 0.543], ["N", "3a", 0.1428, 0.0034, 0.6585], ["I", "3a", 0.4662, 0.1953, 0.4734]], "relaxed_in": "r²SCAN+rVV10", "starting_structure": "a measured one from the Crystallography Open Database"}, "values": {"band_gap_eV": 4.02, "gap_type": "indirect", "valence_top_at": "L", "conduction_bottom_at": "near k = (0.57, −0.25, 0.04)", "least_direct_gap_eV": 4.25, "least_direct_gap_at": "near k = (0.5, −0.39, 0.44)", "band_gap_with_spin_orbit_eV": 4.01, "least_direct_gap_with_spin_orbit_eV": 4.22}, "ground_state": {"method": "r²SCAN+rVV10", "program": "dft", "energy_above_hull_meV_per_atom": 246, "band_gap_eV": 3.28, "band_gap_with_spin_orbit_eV": 3.27, "magnetic_order": "none"}, "run_times": {"this_property": ["HSE06 single point with band energies, 2 runs (42 atoms): 41 s (16 k-points, bands at 2 k-points) and 55 s (20 k-points, bands at 4 k-points) on 16 vCPUs (AMD EPYC).", "HSE06+SOC single point with band energies (42 atoms, 16 k-points, bands at 2 k-points): 4.3 min on 32 vCPUs (AMD EPYC).", "Together these used 2.7 vCPU-hours."]}}